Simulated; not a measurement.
{"defect": "Si in place of Zr", "place": "2.1 Å from the electrode's outer plane at interface 1", "stack": "orthorhombic Hf₀.₅Zr₀.₅O₂ between TiN(111) electrodes", "series": ["Si in place of the oxide's cation, in a stack of orthorhombic Hf₀.₅Zr₀.₅O₂ between TiN(111) electrodes, by its depth", "Impurities in place of the oxide's cation at interface 1, in a stack of orthorhombic Hf₀.₅Zr₀.₅O₂ between TiN(111) electrodes, by the element", "Si in place of the oxide's cation at the interface, for orthorhombic Hf₀.₅Zr₀.₅O₂ between electrodes, by the electrode"], "model": "The clean cell has 356 atoms and an area of 160 Å², with sides of 15.2 and 10.5 Å. It repeats the electrode and the oxide with no vacuum, so it's a shorted capacitor with two interfaces, whose outer planes of metal are 17.9 Å apart. The electrode is 7 atomic planes of rock-salt TiN(111), ending in Ti. It's strained by +1.6% and +1.3% in the plane, to fit the oxide, which has r²SCAN's lattice. The oxide has its exact formula, with no further oxygen for the electrode. Its interior is polarised across the layers, from interface 2 towards interface 1, and its planes of Hf and Zr alternate. From interface 1 to 2, its planes of 12 cations have 12, 24, 24, 24, 24, 24 and 12 O atoms before, between and after them. The learned potential PET-MAD annealed its faces from 2200 K, with springs that kept the electrode whole and the layers from mixing. r²SCAN took the lowest of 3 such stacks, tried 28 local disturbances on it (none of the last round lowered it by over 0.06 eV), and relaxed its atoms and period. It is one model, and a real interface has many structures.", "method": "Plane-wave PAW DFT, with waves that fade out about a cutoff of 510 eV and end at 561, a shifted 2×2×1 k-mesh and 0.2 eV of Gaussian smearing, extrapolated to none. The meta-GGA r²SCAN relaxed all the atoms. The screened hybrid HSE06, the meta-GGA LAK and the GGA PBEsol are single points on its structures. Each functional's last run had a search for lower electronic states, and a free spin unless a note says otherwise. A hybrid gives the oxide the widest gap of these, and is the least suited to the metal. The learned potential PET-MAD relaxed 16 starts at this site. r²SCAN relaxed 4 of the resulting forms. Before r²SCAN's lowest form was chosen, another learned potential relaxed 64 distortions of the best so far, and r²SCAN relaxed 3 of the new forms that it gave. The lattice is the clean stack's. Every formation energy includes r²SCAN's step to a 4×4×1 mesh, which is +0.03 eV. The oxide's band edges are its bulk's in the same functional, lined up by the potential at its inner atoms. The cell is neutral, so any charge on the defect comes from the electrodes, whose Fermi level sets it. Every value is for this cell's 6.3 × 10¹³ defects per cm², with no correction to a lone defect. Inside the oxide that density favours smaller charges, lowers a positive defect's levels and raises a negative one's. No value has vibrations or temperature.", "known_errors": "Against 10 measured barriers for electrons, in stacks with stoichiometric interfaces, HSE06 was 1.34 eV off on average (42% of their size), mostly too low. That failed our check, as it did no better between like cases than predicting no change. Against 8 measured barriers for electrons, in stacks with oxidised interfaces, HSE06 was 0.80 eV off on average (25% of their size), mostly too low. That failed our check, as it did no better between like cases than predicting no change. A defect's shift of the barrier had the measured sign in 9 of 9 cases in HSE06, as a median over sites, though 7 of those medians were under 0.1 eV. No formation energy or size of a shift was checked. Where this model's barriers differ from a real gate's, a defect inside the oxide can take another charge there, and its energy differs by about its charge times that. In r²SCAN, doubling the cell's area (at one k-point) lowered the formation energies of charged defects inside the oxide by 0.07 to 0.21 eV in HfO₂ (four cases, averaging 3.5% of their mean size) and by 0.4 to 0.5 eV in SiO₂ (three, 23%). It moved two in amorphous Al₂O₃ by −0.1 and +0.7 eV, the second of which had rebuilt the small cell's glass, and two at an interface by up to 0.06 eV. A harder search, from other random starts, agreed within 0.02 eV in 22 of 23 sampled cases, and lowered one O vacancy in a glass by 1.4 eV (23%). Both used only PET-MAD. Further starts from another learned potential lowered 5 of 50 cases by over 0.1 eV, by a median of 0.4 eV (19%) and up to 4.8, and the method says whether this case had those. No search annealed, so a lower form can still be missed, above all in a glass.", "notes": ["In r²SCAN O141 has left its site, 1.0 Å from the electrode's outer plane at interface 1, for a place 2.0 Å away and 2.0 Å from the electrode's outer plane at interface 1. So the values are of the defect together with that rearrangement.", "In r²SCAN the bonding also changed over 5 Å from the defect (Ti121–Zr162), which is particular to this model, and the bands' shifts include that dipole.", "In HSE06, LAK, r²SCAN and PBEsol the oxide's inner atoms hold a little charge at the Fermi level, in the tails of the electrode's states or in states of their own.", "With a free spin HSE06 makes a false magnet of this electrode (0.10 μB on its average atom), so its values here have no spin.", "In LAK and r²SCAN the spins of far atoms differ from the clean stack's, which adds noise to that energy."], "conventions": "A formation energy exchanges atoms with Si and hcp Zr. A solid element has its r²SCAN structure and no spin, and a hybrid's energy for a metal is a doubtful zero. Edges and peaks count from the Fermi level, and the near atoms' places from the defect, with z rising through the oxide from interface 1 to 2. The barrier runs from the Fermi level to the oxide's conduction edge. The bands' shift fades towards a far electrode because the two are shorted. The barrier's shift follows that of the bands back to the nearer interface, and a positive one raises the electrode's effective work function. A peak is one in the density of Kohn–Sham states on the oxide's atoms near the defect, between −5 and +2.8 eV, and isn't a charge transition level. An orbital of both spins that lay wholly on those atoms would count as two states.", "the_site_in_the_clean_stack_in_r²SCAN": [{"atom": "Zr160", "bonds_angstrom": ["O 2.10", "O 2.19", "O 2.20", "O 2.20", "O 2.27", "O 2.36"], "bader_charge": 2.05}], "electron_barrier_of_the_clean_interface_eV": {"HSE06": 0.73, "LAK": 0.5, "r²SCAN": 0.49, "PBEsol": 0.39}, "agreement_of_the_functionals": {"formation_energy": "the same sign in all, with a spread of 0.89 eV, or 82% of its mean size", "shift_of_the_barrier": "the same sign in all, with a spread of 0.06 eV, or 83% of its mean size"}, "relaxed_structure": {"r²SCAN": {"bonds_angstrom": {"Si357": {"O174": 1.76, "Ti131": 2.57, "Ti135": 2.59, "Zr159": 2.81}}, "new_bonds_between_host_atoms_angstrom": {"O141–Zr154": 2.02}, "broken_bonds_angstrom": {"Ti121–Zr162": 3.86, "Ti130–O141": 3.59, "Ti131–O141": 3.66, "O146–Zr158": 3.4}, "largest_move_of_a_host_atom_angstrom": {"within 5 Å": 1.93, "beyond": 0.51}, "near_atoms_angstrom": {"Si357": [0.0, 0.0, 0.0], "O174": [-0.75, 0.49, 1.51], "Ti131": [-1.55, -0.1, -2.05], "Ti135": [1.52, -0.13, -2.09], "Zr155": [-2.48, -0.95, 0.57], "Zr159": [2.62, -0.81, 0.59], "O145": [1.71, -2.18, -0.77], "O167": [-1.05, -2.17, 1.77], "Hf194": [0.29, -0.91, 2.87], "O183": [1.93, 0.2, 2.34], "O148": [3.06, 0.65, -0.85], "Ti132": [0.05, 2.57, -2.02], "O144": [-3.11, 0.82, -0.71], "Zr158": [0.33, -3.26, 0.65], "N110": [-0.01, -1.01, -3.21], "Ti130": [0.11, -2.78, -2.17], "O182": [1.59, -2.39, 2.17]}}}, "other_minima_without_the_electronic_search": {"r²SCAN": [{"eV_higher": 0.26, "bonded_to": "three Ti, one O and one Zr"}, {"eV_higher": 0.99, "bonded_to": "three Ti, one Hf, one O and one Zr"}, {"eV_higher": 1.32, "bonded_to": "two O, two Ti and one Zr"}, {"eV_higher": 1.45, "bonded_to": "three O and one Ti"}, {"eV_higher": 1.84, "bonded_to": "three O"}]}, "electrons": {"HSE06": {"oxide_edges_nearest_the_defect_in_the_clean_stack_eV": {"valence": -4.83, "conduction": 0.73}, "those_edges_as_the_layer_of_defects_shifts_them_eV": {"valence": -4.81, "conduction": 0.75}, "peaks_that_it_adds_in_that_gap": [{"eV": -2.66, "state": "filled", "states_on_the_near_atoms": 1.7, "mostly_on": ["Si357", "Zr155", "Zr159"]}], "bader_electrons_gained_by_the_electrode": -0.18, "bader_charges": {"Si357": -0.44, "O174": -1.53, "Ti131": 1.39, "Ti135": 1.61, "Zr159": 2.29}, "their_changes_from_the_clean_stack": {"O174": -0.14, "Ti131": -0.31, "Ti135": 0.04, "Zr159": 0.47}, "shift_of_the_oxide's_bands_eV_by_distance_from_that_interface": {"4 Å": 0.03, "7 Å": 0.08, "10 Å": 0.06, "12 Å": 0.06, "14 Å": 0.04}}, "LAK": {"oxide_edges_nearest_the_defect_in_the_clean_stack_eV": {"valence": -4.08, "conduction": 0.5}, "those_edges_as_the_layer_of_defects_shifts_them_eV": {"valence": -4.07, "conduction": 0.51}, "peaks_that_it_adds_in_that_gap": [{"eV": -2.46, "state": "filled", "states_on_the_near_atoms": 1.3, "mostly_on": ["Si357", "Zr155"]}, {"eV": -2.08, "state": "filled", "states_on_the_near_atoms": 0.9, "mostly_on": ["Si357"]}], "bader_electrons_gained_by_the_electrode": -0.03, "bader_charges": {"Si357": -0.61, "O174": -1.53, "Ti131": 1.42, "Ti135": 1.66, "Zr159": 2.31}, "their_changes_from_the_clean_stack": {"O174": -0.15, "Ti131": -0.3, "Ti135": 0.06, "Zr159": 0.54}, "spin_on_the_near_atoms_muB": 0.22, "shift_of_the_oxide's_bands_eV_by_distance_from_that_interface": {"4 Å": 0.03, "7 Å": 0.07, "10 Å": 0.05, "12 Å": 0.03, "14 Å": 0.02}}, "r²SCAN": {"oxide_edges_nearest_the_defect_in_the_clean_stack_eV": {"valence": -3.97, "conduction": 0.49}, "those_edges_as_the_layer_of_defects_shifts_them_eV": {"valence": -3.96, "conduction": 0.49}, "peaks_that_it_adds_in_that_gap": [{"eV": -2.24, "state": "filled", "states_on_the_near_atoms": 1.7, "mostly_on": ["Si357", "Zr159", "Zr155"]}], "bader_electrons_gained_by_the_electrode": -0.16, "bader_charges": {"Si357": -0.46, "O174": -1.51, "Ti131": 1.37, "Ti135": 1.59, "Zr159": 2.25}, "their_changes_from_the_clean_stack": {"O174": -0.15, "Ti131": -0.28, "Ti135": 0.06, "Zr159": 0.47}, "spin_on_the_near_atoms_muB": 0.0, "shift_of_the_oxide's_bands_eV_by_distance_from_that_interface": {"4 Å": 0.03, "7 Å": 0.06, "10 Å": 0.04, "12 Å": 0.04, "14 Å": 0.03}}, "PBEsol": {"oxide_edges_nearest_the_defect_in_the_clean_stack_eV": {"valence": -3.49, "conduction": 0.39}, "those_edges_as_the_layer_of_defects_shifts_them_eV": {"valence": -3.48, "conduction": 0.39}, "peaks_that_it_adds_in_that_gap": [{"eV": -2.01, "state": "filled", "states_on_the_near_atoms": 1.6, "mostly_on": ["Si357", "Zr155"]}], "bader_electrons_gained_by_the_electrode": -0.22, "bader_charges": {"Si357": -0.31, "O174": -1.46, "Ti131": 1.29, "Ti135": 1.5, "Zr159": 2.14}, "their_changes_from_the_clean_stack": {"O174": -0.15, "Ti131": -0.26, "Ti135": 0.06, "Zr159": 0.4}, "spin_on_the_near_atoms_muB": 0.0, "shift_of_the_oxide's_bands_eV_by_distance_from_that_interface": {"4 Å": 0.01, "7 Å": 0.04, "10 Å": 0.03, "12 Å": 0.03, "14 Å": 0.02}}}, "run_times": ["search of the defect's forms with the learned potential PET-MAD (356 atoms): 326 s on 16 vCPUs (AMD EPYC).", "relaxation with r²SCAN (356 atoms): 15 s on one H200.", "single point with r²SCAN (356 atoms): 3,447 s on 32 vCPUs (AMD EPYC).", "relaxation with r²SCAN, 6 runs (356 atoms): 1,995 to 6,141 s each on 32 vCPUs (AMD EPYC, AMD EPYC 9755, Intel Xeon).", "relaxation with r²SCAN, 5 runs (356 atoms): 73 to 132 s each on one H100.", "relaxations with a learned potential, and not DFT (356 atoms): 19 s on one shared H100.", "single point with r²SCAN, 2 runs (356 atoms): 110 to 167 s each on one H100.", "single point with r²SCAN (356 atoms): 243 s on one H200.", "single point with HSE06, 2 runs (356 atoms): 126 to 2,699 s each on one H200.", "single point with HSE06 (356 atoms): 149 s on one H100.", "single point with LAK (356 atoms): 6,548 s on 32 vCPUs (AMD EPYC).", "single point with LAK (356 atoms): 247 s on one H100.", "single point with PBEsol (356 atoms): 561 s on 32 vCPUs (AMD EPYC).", "single point with PBEsol (356 atoms): 45 s on one H100."]}